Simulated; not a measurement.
{"property": "binding of a point defect to a dislocation", "host": "Si", "host_structure": "diamond-cubic", "dislocation": "Frank partial of interstitial type", "burgers_vector": "1/3⟨111⟩, 3.14 Å long", "line": "⟨110⟩", "fault_plane": "{111}", "form": "5/7 ring, with every atom fourfold (rings as seen along the line)", "defect": "Ti in place of Si", "series": ["Substitutes for Si, and its vacancy, at the Frank partial of interstitial type in Si, by defect", "Ti in place of Si at the dislocations of Si, by dislocation", "Substitutional Ti at the Frank partial of interstitial type in diamond-cubic elements, by host"], "definition": "The defect's energy in the perfect crystal less that at its best place found at the core, each over the same cell without it, so that a positive value means attraction. The defect is defined by the atoms added and removed, and may take any shape. The main value has the Fermi level at the middle of each method's own gap, and on each side the charge that HSE06 makes stable there, among those found. The cores' own bands keep their filling.", "cell": "A periodic cell of 624 atoms, 15.4 Å long along the line, has two straight dislocations of opposite sign, joined by a ribbon of extrinsic stacking fault. Each lies 19 Å from the nearest other, and the cell was strained to cancel its mean stress, except along the line. One dislocation takes the defect.", "method": "Plane-wave PAW DFT in our DFT code, at 0 K, with no vibrations or spin–orbit coupling. Every run has a cutoff of 330 eV (the middle of its fade, and below the program's default for many elements) and Gaussian smearing of 0.01 eV. r²SCAN relaxed the structures, at its own lattice. The values in HSE06 and a dielectric-dependent r²SCAN hybrid (8.5% exact exchange, which is 1/ε∞ in r²SCAN) are single points on those. Each supercell's energy follows our DFT code's search for lower electronic states, magnetic ones included. The reference is a perfect supercell of 576 atoms with the same length along the line. Forces are under 0.02 eV/Å, at the k-point (¼, ¼, ¼). Charged cells have Kumagai and Oba's correction, with r²SCAN's static permittivity (a mean of 11.7), and the two cells are aligned by the potential at the atoms farthest from the cores. A charge counts only where our own test finds its carriers bound to the defect, and not spread through the cell or along a core. A carrier that only a hybrid's own relaxation would trap is missed.", "search": "At the core the learned potential PET-MAD made 66 relaxations, from unlike sites and from random leaps. At each charge of the main search another learned potential relaxed 46 starts. DFT relaxed 17 structures: the lowest of those and some sites picked for their strain or bonding, and at other charges its own lowest and some with a bond opened. The perfect crystal was searched likewise, with 11 in DFT.", "known_errors": "This kind of calculation missed its small check against measurements. In Si, r²SCAN binds neutral O 44% and neutral B 90% more strongly than measured, and neutral Au 53% more weakly, though measurements average over sites. A weaker check of sites, mostly against images of nitride alloys, passed with 9 of 10: in eight cases in GaN, AlN and diamond (four from one experiment) r²SCAN puts the solute on the observed side of the core, as its size alone would, and in GaN it picks the dislocation that gathers more Al, but not the one that gathers more Mg. Binding energies in other hosts, and the charge levels, are unchecked. In 15 repeats, a cell with 1.8 times the atoms changed r²SCAN's binding by 0.025 eV (3%) on average, and by up to 0.08 eV (20%) for a charged dopant in GaAs. In 5, a longer line changed it by 0.016 eV (1%) on average. In 29 random cases, two searches from different seeds, one twice as wide and neither with exchanges of atoms, gave main values within 0.05 eV in 25. For a vacancy and an interstitial in SiC they differed by 0.6 and 0.7 eV (19 and 66%). In 6 cases the energy at some charge differed by over 0.1 eV, so the other charges and the levels are less sure. On 67 bindings in 14 semiconductors, r²SCAN in VASP differed by 0.024 eV (2%) on average, and at most by 0.18 eV (43%), for Cu in InP. That leaves out five in which VASP ended in another spin state, and those in which it gave no value. In 58 tests of r²SCAN, PBEsol and RPBE on small cells, these settings gave forces within 0.5% of those at 600 eV with the default cores.", "charge": {"at_the_core": 0, "in_the_perfect_crystal": 0}, "binding_energy_eV": {"r²SCAN": 1.85, "HSE06": 1.84, "dielectric-dependent r²SCAN hybrid": 1.83}, "agreement": "All find attraction. They span 0.02 eV, or 1% of their mean size.", "by_charge": {"+2": {"r²SCAN at the core": "leaves holes in a band", "r²SCAN in the perfect crystal": "9 Si at 2.50–3.06 Å, 0.0 μB, and metastable, as freeing carriers to a band gains 0.60 eV"}, "+1": {"r²SCAN at the core": "6 Si at 2.50–2.75 Å, 1.0 μB", "r²SCAN in the perfect crystal": "9 Si at 2.50–2.96 Å, 1.0 μB, and metastable, as freeing carriers to a band gains 0.52 eV"}, "0": {"r²SCAN at the core": "6 Si at 2.45–2.83 Å, 0.0 μB", "r²SCAN in the perfect crystal": "4 Si at 2.50 Å, 0.0 μB", "binding_eV": {"r²SCAN": 1.85, "HSE06": 1.84}}, "−1": {"r²SCAN at the core": "5 Si at 2.41–2.66 Å, 1.0 μB, but not stable while the clean core is neutral, so the core itself may hold these carriers", "r²SCAN in the perfect crystal": "4 Si at 2.49 Å, 1.0 μB"}, "−2": {"r²SCAN at the core": "leaves electrons in a band", "r²SCAN in the perfect crystal": "leaves electrons in a band"}}, "charge_levels": {"about": "Transitions between the charges that count, in eV above the perfect crystal's valence edge, so with no shallow, hydrogen-like ones. HSE06 has only the charges that r²SCAN makes stable in or near its gap, at the core or in the crystal. The core's are given only within the window in which the clean core stays neutral, as judged by the clean array's bands and by opening a bond to trap two carriers.", "r²SCAN": {"crystal's_gap": 0.77, "in_the_perfect_crystal": "none found", "window": [0.16, 0.42], "at_the_core": "none found", "binding_eV_with_the_Fermi_level_at_the_window's_ends": [1.85, 1.85]}, "HSE06": {"crystal's_gap": 1.15, "in_the_perfect_crystal": {"0/−1": 0.96}, "window": [0.19, 0.8], "at_the_core": {"+1/0": 0.25}, "binding_eV_with_the_Fermi_level_at_the_window's_ends": [1.9, 1.84]}}, "by_place": {"about": "r²SCAN's binding at each unlike place that it relaxed, with the charge 0 there and in the perfect crystal.", "columns": ["x from the core's middle (Å)", "y", "the clean site's volume (% over the crystal's)", "nearest atoms", "binding (eV)"], "rows": [[-1.4, -1.0, 5.0, "6 Si at 2.45–2.83 Å", 1.85], [-2.6, 0.0, 4.7, "5 Si at 2.43–2.68 Å", 1.79], [-0.3, -0.6, -2.9, "6 Si at 2.45–2.77 Å", 1.6], [-0.3, 1.1, -3.9, "8 Si at 2.45–3.04 Å", 1.52], [2.3, 1.3, -11.9, "7 Si at 2.47–3.05 Å", 0.87], [-2.7, 2.3, 10.2, "4 Si at 2.53–2.65 Å", 0.87], [8.2, 10.2, 0.0, "4 Si at 2.50–2.51 Å", 0.03, "between the dislocations"]]}, "structures_in_r²SCAN": {"about": "Of the main states. Atoms are given in Å from the guest, with z along the line, and at the core y normal to {111}. The crystal's nearest neighbours are 2.36 Å apart. A Löwdin charge depends on its basis, and suits only a comparison of the two places.", "clean_core": {"period_ang": 3.85, "in_7.70_ang_of_line": {"rings_of_3_4_5_or_7_atoms": {"5": 4, "7": 6}, "atoms_without_their_four_usual_neighbours": {}}, "shortest_and_longest_bonds_ang": {"Si–Si": [2.26, 2.54]}, "least_and_greatest_bond_angle_deg": [86, 133]}, "at_the_core": {"ang_from_the_core's_middle": 1.8, "side": "away from the extra half-plane (stretched)", "clean_site's_Voronoi_volume_percent_over_the_crystal's": 5.0, "clean_site's_neighbours": {"Si": 4}, "electron's_potential_energy_at_the_clean_site_over_the_far_atoms'_eV": -0.25, "nearest_atoms": "6 Si at 2.45–2.83 Å", "ang_off_its_site": 0.7, "host_atoms_that_moved_over_0.3_bonds": 0, "Lowdin_charge_e": 0.8, "moment_added_to_the_cell_muB": 0.0, "atoms": ["Ti 0.00 0.00 0.00", "Si 1.56 0.75 1.74", "Si -1.70 1.07 -1.57", "Si -1.24 0.92 2.11", "Si -0.27 -2.63 0.12", "Si 2.02 1.91 -0.29", "Si 1.52 0.58 -2.32", "Si -0.55 -0.14 -3.30", "Si 3.22 -1.00 1.74", "Si 3.24 -1.05 -2.12", "Si -2.60 -3.19 0.12", "Si 0.66 -3.68 -1.80", "Si -3.61 0.15 2.11", "Si -1.37 3.43 2.02", "Si 0.65 -3.61 2.08", "Si -3.85 0.14 -1.72", "Si -1.47 3.50 -1.88"]}, "in_the_perfect_crystal": {"nearest_atoms": "4 Si at 2.50 Å", "ang_off_its_site": 0.01, "host_atoms_that_moved_over_0.3_bonds": 0, "Lowdin_charge_e": 0.92, "moment_added_to_the_cell_muB": 0.0, "relaxation_volume_from_the_cell's_pressure_ang3": 9.2, "atoms": ["Ti 0.00 0.00 0.00", "Si 1.19 -0.84 -2.04", "Si 1.19 -0.84 2.04", "Si 0.00 2.50 0.00", "Si -2.36 -0.84 0.00", "Si 0.00 0.00 3.88", "Si 0.00 0.00 -3.88", "Si -1.12 3.17 -1.95", "Si -1.12 3.17 1.95", "Si -3.36 0.00 -1.95", "Si -3.36 0.00 1.95", "Si 2.25 3.17 0.00", "Si -2.24 -3.18 0.00", "Si 3.37 0.00 1.94", "Si 3.37 0.00 -1.94", "Si 1.13 -3.18 1.94", "Si 1.13 -3.18 -1.94"]}}, "run_times": ["r²SCAN relaxation of the host alone in the dipole's cell, with a search for lower electronic states, in our DFT code (624 atoms): 403 s on 32 vCPUs (AMD EPYC).", "a search of a defect's sites and shapes, with the learned potential PET-MAD, 2 runs (576 to 624 atoms): 274 to 396 s each on 16 vCPUs (AMD EPYC).", "r²SCAN relaxation of the defect in the dipole's cell, with a search for lower electronic states, in our DFT code, 6 runs (624 atoms): 1,684 to 9,475 s each on 32 vCPUs (Intel Xeon).", "relaxations with a learned potential, and not DFT, 10 runs (576 to 624 atoms): 5 to 14 s each on one shared H100.", "r²SCAN relaxation of the defect in the dipole's cell, with a search for lower electronic states, in our DFT code, 11 runs (624 atoms): 58 to 126 s each on one H100.", "r²SCAN relaxation of the host after the guest has left, in the dipole's cell, with a search for lower electronic states, in our DFT code, 3 runs (624 atoms): 32 to 39 s each on one H100.", "HSE06 single point of the defect in the dipole's cell, with a search for lower electronic states, in our DFT code, 3 runs (624 atoms): 85 to 193 s each on one H100.", "HSE06 single point of the host alone in the dipole's cell, with a search for lower electronic states, in our DFT code (624 atoms): 51 s on one H200.", "r²SCAN relaxation of carriers that the clean core traps, in the dipole's cell, with a search for lower electronic states, in our DFT code, 2 runs (624 atoms): 420 to 443 s each on 32 vCPUs (AMD EPYC).", "dielectric-dependent r²SCAN hybrid single point of the defect in the dipole's cell, with a search for lower electronic states, in our DFT code (624 atoms): 182 s on one H100.", "dielectric-dependent r²SCAN hybrid single point of the host alone in the dipole's cell, with a search for lower electronic states, in our DFT code (624 atoms): 70 s on one H100.", "r²SCAN relaxation of the host alone in the perfect supercell, with a search for lower electronic states, in our DFT code (576 atoms): 321 s on 32 vCPUs (AMD EPYC).", "r²SCAN relaxation of the defect in the perfect supercell, with a search for lower electronic states, in our DFT code, 2 runs (576 atoms): 3,418 to 4,016 s each on 32 vCPUs (Intel Xeon).", "r²SCAN relaxation of the defect in the perfect supercell, with a search for lower electronic states, in our DFT code, 9 runs (576 atoms): 45 to 89 s each on one H100.", "HSE06 single point of the defect in the perfect supercell, with a search for lower electronic states, in our DFT code, 3 runs (576 atoms): 77 to 224 s each on one H100.", "HSE06 single point of the host alone in the perfect supercell, with a search for lower electronic states, in our DFT code (576 atoms): 47 s on one H100.", "dielectric-dependent r²SCAN hybrid single point of the defect in the perfect supercell, with a search for lower electronic states, in our DFT code (576 atoms): 85 s on one H100.", "dielectric-dependent r²SCAN hybrid single point of the host alone in the perfect supercell, with a search for lower electronic states, in our DFT code (576 atoms): 56 s on one H200."]}